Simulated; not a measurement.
{"formula": "Sc8PdAu2", "space_group": "C2/m", "property": "electric field gradients and quadrupole couplings", "method": {"name": "r²SCAN", "program": "our DFT code", "known_error": "These runs use our DFT code's usual PAW data, as the ground state did."}, "notes": ["The gradients are for atoms at rest. Vzz is the tensor's principal value of largest size. A coupling is the size of eQVzz/h, for the isotope's tabulated quadrupole moment Q (Stone, IAEA, INDC(NDS)-0833, 2021). A site's number counts its element's sites in the structure's order.", "Spin–orbit coupling is left out, which can move the gradients at and beside Au. In our tests it moved some heavy elements' by next to nothing, and Bi's in Bi₂Se₃ by over half.", "The gradients are those of the magnetic state, whose order, uneven filling of the orbitals or slight distortion can give a site a gradient or an asymmetry that the structure's symmetry forbids. Where it makes a site's atoms differ, the largest is given. An NQR line leaves out the hyperfine field of that order, which would split it."], "caution": "Some of these results are doubtful; see the notes after them.", "values": {"sites": {"Sc1": {"Vzz_1e21_V_per_m2": 2.17, "asymmetry": 0.88, "isotope": "45Sc", "quadrupole_coupling_size_MHz": 11.6, "highest_NQR_line_MHz": 2.27}, "Sc2": {"Vzz_1e21_V_per_m2": -1.91, "asymmetry": 0.32, "isotope": "45Sc", "quadrupole_coupling_size_MHz": 10.2, "highest_NQR_line_MHz": 2.16}, "Sc3": {"Vzz_1e21_V_per_m2": -2.04, "asymmetry": 0.04, "isotope": "45Sc", "quadrupole_coupling_size_MHz": 10.9, "highest_NQR_line_MHz": 2.32}, "Sc4": {"Vzz_1e21_V_per_m2": 2.56, "asymmetry": 0.52, "isotope": "45Sc", "quadrupole_coupling_size_MHz": 13.6, "highest_NQR_line_MHz": 2.84}, "Pd": {"Vzz_1e21_V_per_m2": 3.31, "asymmetry": 0.96, "isotope": "105Pd", "quadrupole_coupling_size_MHz": 52.9, "highest_NQR_line_MHz": 14.1}, "Au": {"Vzz_1e21_V_per_m2": -18.6, "asymmetry": 0.33, "Vzz_axis": "along b", "isotope": "197Au", "quadrupole_coupling_size_MHz": 246, "highest_NQR_line_MHz": 125}}}, "structure": {"cell": {"a": 16.133, "b": 4.792, "c": 6.447, "beta": 108.37}, "sites": [["Sc", "4i", 0.093, 0, 0.4489], ["Sc", "4i", 0.1639, 0, 0.9621], ["Sc", "4i", 0.3026, 0, 0.7009], ["Sc", "4i", 0.474, 0, 0.2226], ["Pd", "2a", 0, 0, 0], ["Au", "4i", 0.3163, 0, 0.2941]], "relaxed_in": "r²SCAN", "starting_structure": "a guess, made by putting other elements into a known structure and scaling its cell"}, "ground_state": {"method": "r²SCAN", "program": "our DFT code", "energy_above_hull_meV_per_atom": 36, "magnetic_order": "antiferromagnetic", "kind_of_order_is_decided_in_this_method": false}, "notes_on_the_results": {"notes": ["By Löwdin's projections in our DFT code, Au's d orbitals hold 9.48 electrons, and dxy + dx²−y² − (dxz + dyz)/2 − dz² is 0.00, with z along the axis of Vzz. These counts move charge from anions to cations, so they compare only between sites with like neighbours, and to about 0.03 electron. A positive imbalance makes Vzz more positive, but uneven p orbitals, which aren't counted, often outweigh it.", "The gradient at Pd is what is left of large parts that cancel. In our repeats of gradients over 0.3 × 10²¹ V/m² that passed our other checks, our DFT code's and VASP's sizes differed by over a quarter at 3 of 36 sites of Pd.", "The gradient at Au is less sure than the known error says. Those of linear gold(I) were 11 to 38% too small, and those of square-planar gold(III) up to 1.9 mm/s off, most of all where the measured one is near zero.", "At Sc1, Sc2, Sc3, Sc4 and Pd, a coarser mesh of k-points may change the gradient by up to a quarter, or by 0.04 × 10²¹ V/m² where it is small.", "Where the asymmetry is near 1, Vzz's sign and axis say little.", "The remaining notes are on the crystal's structure and ground state.", "The magnetic order is undecided, since the lowest states are too close to rank with confidence. DFT often gives a metal weak moments that the real one lacks, so this one's may not be real."]}, "run_times": {"this_property": ["Our DFT code, r²SCAN single point with electric field gradients (22 atoms, 432 k-points, spin-polarised): 4.7 min on 16 vCPUs (Intel Xeon).", "Our DFT code, r²SCAN single point with electric field gradients on a coarser k-mesh as a check (22 atoms, 168 k-points, spin-polarised): 58 s on 16 vCPUs (Intel Xeon).", "Our DFT code, r²SCAN single point (22 atoms, 192 k-points, spin-polarised): 2.6 min on 16 vCPUs (Intel Xeon).", "Together these used 2.2 vCPU-hours."]}}